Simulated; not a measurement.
{"fragment": "Rh(cyclo[CH2CH2CHCHCH2CHCHCH])", "formula": "RhC8H11", "face": "Rh(100)", "about": "Part of a network of reactions for the thermal atomic layer deposition of Rh on itself. The slab was cut from the crystal at rev-vdW-DF2's lattice (a = 3.811 Å), and is 7.6 Å thick, with its lowest 60% of atoms held. In rev-vdW-DF2 its surface energy is 14% above that of the lowest face that was tried, (111). In rev-vdW-DF2's tests of this slab with Cl, CO and an adatom, a finer k-mesh than the energies' moved an energy of adsorption by up to 0.01 eV (0.6%), a wider cell (where the site was the same) by 0.007 eV (0.4%), and more held layers by 0.02 eV (1.1%), where the percentages are of those energies' mean size.", "method": "Plane-wave PAW DFT. rev-vdW-DF2 made the structures and vibrations, from starts that learned potentials proposed, and r²SCAN+rVV10, optB88-vdW and RPBE are single points on those structures. optB88-vdW is close kin to rev-vdW-DF2, so their agreement shows little, and RPBE has no dispersion, so it binds large fragments too weakly. A star marks what is adsorbed. Each fragment is alone in its cell on a clean face, where a film that grows is crowded and rough. Energies are electronic, with no zero-point energy unless they say so. The slab is Rh80, with its lowest 48 atoms held, in a cell of 1.16 nm² by 27.5 Å, with a dipole correction. Its k-mesh is 2×2 shifted for structures and 3×3 for energies, which are extrapolated from a Gaussian smearing of 0.2 eV. Each energy had a search for lower electronic states. rev-vdW-DF2's also tested for a magnet, and the other methods have spin only where it found one. Free molecules and solids were relaxed in rev-vdW-DF2 too, in cells and meshes of their own, and each method has one cutoff for them and the slab. Atoms count as bonded within 1.22 times the sum of their covalent radii plus 0.1 Å, and hollows of different stacking aren't told apart. Wavenumbers are with the slab held still, so by the reduced mass the stretch of a bond to one of its atoms is too low, by up to about half where that atom is much the lighter.", "search": "The learned potential PET-MAD relaxed 112 starts, which were made by docking it at random sites. It then tried 96 changes to the lowest. Another learned potential relaxed 144 more starts. DFT relaxed 5 of the proposed structures.", "known_errors": ["Against 9 binding energies of H, O and small molecules on Ru, Rh and Ir, derived from measurements, the mean absolute error was 0.33 eV (29% of the mean size) in rev-vdW-DF2, 0.49 (43%) in r²SCAN+rVV10, 0.33 (29%) in optB88-vdW and 0.29 (25%) in RPBE. In rev-vdW-DF2, all of them were too strong. RPBE's error is mostly that of NH₃ and two alkanes, which it binds too weakly or not at all. In rev-vdW-DF2, 7 differences between them of over 0.2 eV (0.61 on average) were 25% off, and 100% had the right sign. So rev-vdW-DF2 missed our pass mark (0.2 eV and 25%, with differences under 50% off and 85% right in sign). Trends between faces are barely tested. No measured case had a halogen, a precursor or a large ligand, or was on Mo or a compound.", "In all 26 whole reactions that were checked against tabulated enthalpies (of metal halides, carbonyls and RuO₄), all four methods put the way from the gaseous precursor to the film too far uphill, by a mean 1.6 to 1.9 eV a molecule (47% to 57% of the mean size). Their spread doesn't show this error, and how it's shared among the steps is unknown.", "A random 75 early fragments were searched again, about three times as hard and from another seed. In rev-vdW-DF2 that found a state over 0.1 eV lower (3% of a mean formation energy) in 6 of them, by at most 0.8 eV. The larger ones among them had had about 50 to 65 starts on PET-MAD, where later ones have 112."], "first_starts_that_became_something_else_on_PET-MAD": {"Rh(cyclo[CH2CH2CHCHCHCHCHCH])* + H*": 7, "Rh([CH]1[CH2][CH][CH]2[CH2][CH2][CH][CH]12)*": 7, "RhH(cyclo[CCHCH2CH2CHCHCH2CH])*": 2, "RhH(cyclo[CH2CH2CHCHCHCHCHCH])*": 2, "others": 6}, "formation_energy_eV": {"reaction": "Rh(solid) + 8 CH4(g) → Rh(cyclo[CH2CH2CHCHCH2CHCHCH])* + 10.5 H2(g)", "rev-vdW-DF2": 6.85, "r²SCAN+rVV10": 7.46, "optB88-vdW": 6.87, "RPBE": 9.65, "range": "2.80 eV, 36% of their mean size (0.61 eV without RPBE)", "signs": "agree"}, "in_rev-vdW-DF2": {"bonded": "Rh to 4 Rh; C to 1 Rh; C to 2 Rh", "bonds_to_the_slab_Å": {"Rh1–Rh(s)": [2.55, 2.63, 2.63, 2.64], "C2–Rh(s)": [2.11], "C4–Rh(s)": [2.26, 2.52]}, "own_bonds_Å": {"C2–C4": 1.44, "C4–C6": 1.52, "Rh1–C9": 2.17, "C6–C9": 1.52, "Rh1–C11": 2.13, "C9–C11": 1.42, "C11–C13": 1.51, "C13–C16": 1.53, "Rh1–C19": 2.13, "C2–C19": 1.48, "C16–C19": 1.54}, "bader_charge_e": 0.01, "bader_charges_e": {"Rh1": 0.21, "C2": -0.1, "C4": -0.14, "C6": 0.05, "C9": -0.1, "C11": -0.08, "C13": 0.06, "C16": 0.05, "C19": -0.08}, "work_function_eV": {"clean": 5.37, "with_it": 4.29}, "d_band_centre_of_the_bonded_atoms_when_clean_eV": -1.69, "largest_move_of_a_slab_atom_Å": 0.19, "wavenumbers_cm-1": "45 69 88 114 127 155 177 214 243 297 320 339 389 407 454 517 539 646 667 742 760 783 818 839 855 906 920 923 957 977 1008 1023 1075 1082 1142 1169 1179 1216 1231 1270 1276 1289 1317 1337 1354 1399 1418 1444 1450 2591 2792 2879 2897 2913 2915 2930 2943 2950 2983 3014", "poses_and_their_eV_above_it_on_the_structures_mesh": [["Rh to 4 Rh; C to 1 Rh; C to 2 Rh", 0.0], ["Rh to 4 Rh", 0.06], ["Rh to 4 Rh; C to 1 Rh (×3); H to 1 Rh", 0.32]], "structure_Å": "Rh1 0.00 0.00 1.81; C2 -2.39 -1.46 2.08; H3 -3.51 -1.54 2.02; C4 -1.65 -2.70 2.06; H5 -2.29 -3.61 2.04; C6 -0.39 -2.88 2.90; H7 -0.71 -3.05 3.95; H8 0.10 -3.82 2.58; C9 0.66 -1.78 2.86; H10 1.61 -2.11 2.42; C11 0.75 -0.65 3.70; H12 1.75 -0.21 3.80; C13 -0.23 -0.25 4.77; H14 -0.06 0.82 4.99; H15 -0.02 -0.79 5.72; C16 -1.68 -0.47 4.33; H17 -2.34 0.23 4.86; H18 -2.02 -1.48 4.61; C19 -1.86 -0.28 2.81; H20 -2.44 0.63 2.56; Rh(s) 1.31 -1.44 0.04; Rh(s) 1.27 1.31 0.03; Rh(s) -1.45 -1.47 0.18; Rh(s) -1.45 1.30 0.02; Rh(s) -1.43 -4.16 0.03"}, "run_times": ["a search for a fragment's poses with the learned potential PET-MAD (100 atoms): 803 s on 16 vCPUs (AMD EPYC).", "relaxations with a learned potential, and not DFT (100 atoms): 39 s on one shared H100.", "rev-vdW-DF2 relaxation of a slab, 6 runs (80 to 100 atoms): 67 to 883 s each on 16 vCPUs (AMD EPYC, Intel Xeon).", "rev-vdW-DF2 single point on a slab, with a search for lower electronic states, 4 runs (80 to 100 atoms): 27 to 1,008 s each on 16 vCPUs (AMD EPYC, Intel Xeon).", "r²SCAN+rVV10 single point on a slab, with a search for lower electronic states, 2 runs (80 to 100 atoms): 194 to 227 s each on 16 vCPUs (AMD EPYC).", "optB88-vdW single point on a slab, with a search for lower electronic states, 2 runs (80 to 100 atoms): 53 to 169 s each on 16 vCPUs (AMD EPYC, Intel Xeon).", "RPBE single point on a slab, with a search for lower electronic states, 2 runs (80 to 100 atoms): 59 to 122 s each on 16 vCPUs (AMD EPYC, Intel Xeon).", "rev-vdW-DF2 force constants of an adsorbate by finite differences in the DFT code, 4 runs (100 atoms): 1,249 to 1,501 s each on 16 vCPUs (Intel Xeon)."]}